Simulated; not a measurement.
{"formula": "Co13Ga3", "space_group": "Amm2", "property": "plasma frequency and Fermi velocity", "method": {"name": "r²SCAN", "program": "The DFT code and BoltzTraP2 26.3.1", "known_error": "In our tests on 28 metals, its plasma frequencies missed the measured ones by 13% in the median and were mostly too high, most of all in the magnets Fe and FeSn, at 1.7 and 2.6 times the measured."}, "notes": ["BoltzTraP2 interpolated the bands from 1281 irreducible k-points. The sums over the Fermi surface are at 300 K, without spin–orbit coupling. The plasma frequency is Drude's, unscreened. All electrons are taken to have one mean free path λ, which isn't calculated. Correlations that make electrons heavier are left out.", "These are the figures of the magnetic order that is given, and can change much with that order.", "The remaining notes are on the crystal's structure and ground state.", "r²SCAN puts the magnetic metals Cr, Fe and Co too low in energy beside many of their compounds, so one that has been made can seem unstable, most of all where that element is among its competing phases.", "r²SCAN can give a metal moments that are too large, or that the real one lacks, and can choose the wrong order."], "values": {"plasma_frequency_eV": 4.19, "rms_fermi_velocity_1e5_m_per_s": 4.13, "resistivity_times_mean_free_path_1e-16_ohm_m2": 15.5, "lowest_plasma_frequency_eV": 3.88, "highest_plasma_frequency_eV": 4.35, "resistivity_times_mean_free_path_along_best_axis_1e-16_ohm_m2": 13.3, "resistivity_times_mean_free_path_along_worst_axis_1e-16_ohm_m2": 17.7, "spin_polarisation_of_current_percent": 79}, "structure": {"cell": {"a": 7.211, "b": 6.969, "c": 7.226}, "sites": [["Co", "2a", 0, 0, 0], ["Co", "2a", 0, 0, 0.4825], ["Co", "2b", 0.5, 0, -0.0007], ["Co", "4c", 0.2445, 0, 0.2344], ["Co", "4d", 0, 0.2475, 0.2408], ["Co", "4e", 0.5, 0.2454, 0.7353], ["Co", "8f", 0.2462, 0.2485, 0.4912], ["Ga", "2b", 0.5, 0, 0.4721], ["Ga", "4c", 0.2451, 0, 0.7475]], "relaxed_in": "r²SCAN", "starting_structure": "a calculated one from the Alexandria database"}, "ground_state": {"method": "r²SCAN", "program": "dft", "energy_above_hull_meV_per_atom": 49, "magnetic_order": "ferromagnetic"}, "notes_on_the_results": {"notes": ["The plasma frequency is 4.35 eV along a, 4.32 along b and 3.88 along c, with a root mean square of 4.19.", "The resistivity times λ is 13.3 × 10⁻¹⁶ Ω m² along a, 16.3 along b and 17.7 along c, with a harmonic mean of 15.5.", "The mean plasma frequency is 3.96 eV for the majority spin and 1.36 eV for the minority spin, which add in squares. In these sums the two spins have 0.16 and 0.29 states per eV and atom, with root-mean-square velocities of 6.59 and 1.66 × 10⁵ m/s. With one relaxation time, the current's spin polarisation is 79%, in favour of the majority spin."]}, "run_times": {"this_property": ["r²SCAN single point with band energies, 15 runs (16 atoms, 500 k-points, spin-polarised): from 72 s (bands at 80 k-points) to 2.4 min (bands at 256 k-points) on 16 vCPUs (AMD EPYC), summing to 29 min.", "BoltzTraP2, band interpolation and Boltzmann transport, 4 runs (16 atoms, 24 bands): from 20 s (80 irreducible k-points) to 40 s (455 irreducible k-points) on 4 vCPUs (AMD EPYC), summing to 2.1 min.", "Together these used 7.8 vCPU-hours."]}}